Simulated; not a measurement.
{"formula": "SrPdZn2", "space_group": "Cmcm", "property": "orbital make-up of the electronic states", "method": {"name": "r²SCAN, with Löwdin's projections of the states", "program": "our DFT code", "known_error": "In our tests on 61 crystals, our DFT code and VASP agreed within 0.05 eV on a centre and 1 point on a share nine times in ten, but another choice of orbitals often changes a share by 10 to 60% of itself, and typically moves a centre by 0.1 eV, or by 0.3 for an early metal's d and 0.7 for a metal's p."}, "notes": ["Our DFT code projects the states on free atoms' orbitals, made orthogonal by Löwdin's method, and our own script averages over energy, so counts and shares are approximate.", "A shell's centre is the mean energy of the middle 80% of its filled states, over all its element's atoms, and its marks are the means around their 10% and 90% points. Its count includes its share of the bonds, so a formally empty shell has one too.", "In our tests against measurement (in arXiv:1505.05245 and arXiv:2007.11150), r²SCAN put the d states of Zn and Cd 1.6 to 3.2 eV too high.", "Energies are from the Fermi level, and states are counted down to −12 eV, or −17 for Zn 3d. A shell may have gaps between its marks, so its centre is a mean and needn't be a level. Weight in a distant band can pull a mark far out, and the centre too.", "Densities of states are of both spins, and are converged to about 5%, except beside narrow peaks and in dips. Those at the Fermi level are averaged over about 0.1 eV, so beside a steep edge they take in its tail.", "The empty d shell of Sr is projected on for the shares, and not for the counts.", "The d shell of Sr is wide enough to take in part of the neighbours' states, so its weight at the Fermi level can be too high."], "caution": "Some of these results are doubtful; see the notes after them.", "values": {"filled_shells": {"Pd 4d": {"electrons_per_atom": 9.7, "centre_eV": -3.29, "lower_mark_eV": -4.7, "upper_mark_eV": -2.4}, "Zn 3d": {"electrons_per_atom": 10.0, "centre_eV": -7.35, "lower_mark_eV": -7.6, "upper_mark_eV": -7.0}}, "states_at_the_fermi_level_per_eV_per_atom": 0.54, "mean_states_per_eV_per_atom_in_ranges_from_the_fermi_level": {"−1.5 to 0 eV": 0.37, "−0.3 to 0 eV": 0.42, "0 to 0.3 eV": 0.51, "0 to 1.5 eV": 0.46}, "shares_at_the_fermi_level_percent": {"Sr 4d": 38, "Pd 4d": 7, "Zn 3d": 1, "the rest": 55}, "states_at_the_fermi_level_per_eV_per_atom_of_its_element": {"Sr 4d": 0.81, "Pd 4d": 0.15, "Zn 3d": 0.007}}, "structure": {"cell": {"a": 4.186, "b": 10.968, "c": 7.508}, "sites": [["Sr", "4c", 0, 0.0538, 0.25], ["Pd", "4c", 0, 0.7777, 0.25], ["Zn", "8f", 0, 0.3268, 0.0609]], "relaxed_in": "r²SCAN", "starting_structure": "a calculated one from the Alexandria database"}, "ground_state": {"method": "r²SCAN", "program": "our DFT code", "energy_above_hull_meV_per_atom": 13, "magnetic_order": "none"}, "notes_on_the_results": {"notes": ["Within 1.5 eV of the Fermi level the density of states, per eV and atom and averaged over about 0.1 eV, is highest (0.54) at the Fermi level. Within 1.5 eV of the Fermi level it is lowest (0.25) at −1.45 eV.", "The rest of the states lies in shells that aren't named, such as most elements' outer s, or in no orbital, as between the atoms. At the Fermi level it is so large that the named shells are a poor description. Most metals' empty p shells aren't projected on, so their neighbours' counts and shares take in part of that weight."]}, "run_times": {"this_property": ["Our DFT code, r²SCAN single point with density of states, 2 runs (8 atoms, 405 k-points, 2,601-point k-mesh for the density of states): 27 to 28 s each on 16 vCPUs (AMD EPYC).", "Of these, the runs added for the analysis of the shells (methods run: r²SCAN) used 7.2 vCPU-minutes.", "Of these, the runs added for the analysis of the Fermi level (methods run: r²SCAN) used 7.5 vCPU-minutes.", "A calculation may also rest on runs that weren't added for it."]}}